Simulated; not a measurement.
{"formula": "Rb3Ce2ScTe6", "space_group": "C2/m", "property": "refractive index and optical absorption", "method": {"name": "r²SCAN+rVV10 by independent particles, moved to HSE06's gap, without excitons, local fields, phonons or spin–orbit coupling", "program": "dft", "known_error": "We have no test on magnets, and in our tests on 54 other crystals with direct gaps over 1.2 eV, it missed the refractive index measured below the gap by 3% on average."}, "notes": ["Spin–orbit coupling, which is left out, splits a partly filled f shell, and may change the gap and this spectrum markedly.", "The onsets share the error of HSE06's gap. We have no test on such magnets, and in our tests on 44 magnetic insulators of 3d metals HSE06 missed the measured gap by 0.7 eV on average.", "Coordinates of k are in the reciprocal axes of the conventional cell.", "The remaining notes are on the crystal's structure and ground state.", "r²SCAN leaves the 4f electron of trivalent Ce at the Fermi level, which can make an insulator a metal. A partly filled 4f shell has several states in r²SCAN, and a calculation can end in one that is up to 0.1 eV per atom above the lowest.", "r²SCAN+rVV10 can choose the wrong magnetic order, or give one to a crystal that really has none."], "caution": "Some of these results are doubtful; see the notes after them.", "values": {"refractive_index_at_long_wavelengths": 2.29, "electronic_permittivity": 5.23, "refractive_index_at_589_nm": 2.43, "refractive_index_at_589_nm_by_polarisation": {"perpendicular to the ab plane": 2.3, "along b": 2.48, "along a": 2.49}, "birefringence_at_long_wavelengths": 0.136, "birefringence_at_589_nm": 0.184, "abbe_number": null, "onset_of_direct_absorption_at_1_per_μm_eV": 2.63, "onset_above_band_gap_eV": 0.58, "onset_of_direct_absorption_at_10_per_μm_eV": 3.85, "direct_absorption_at_589_nm_per_μm": 0, "efficiency_of_an_ideal_solar_cell_0.5_μm_thick_by_direct_absorption_percent": 3.8}, "structure": {"cell": {"a": 7.887, "b": 13.661, "c": 8.81, "beta": 107.42}, "sites": [["Rb", "2a", 0, 0, 0], ["Rb", "4g", 0, 0.3272, 0], ["Ce", "4h", 0, 0.1659, 0.5], ["Sc", "2d", 0, 0.5, 0.5], ["Te", "4i", 0.2548, 0, 0.7038], ["Te", "8j", 0.2237, 0.3431, 0.7011]], "relaxed_in": "r²SCAN+rVV10", "starting_structure": "a calculated one from the Alexandria database"}, "ground_state": {"method": "r²SCAN+rVV10", "program": "dft", "energy_above_hull_meV_per_atom": 15, "magnetic_order": "antiferromagnetic"}, "notes_on_the_results": {"notes": ["Every transition is moved up by 1.58 eV, which makes the least direct gap 2.55 eV, as in HSE06. The band gap in HSE06 is 2.05 eV, and without phonons nothing is absorbed between the two.", "The transition across r²SCAN+rVV10's least direct gap, at the zone-boundary point k = (0, 1, 0), is forbidden or nearly so: its Kane energy 2|p|²/m is under 0.01 eV. The first transition at that point whose mean Kane energy is 1 eV or more lies 1.36 eV higher.", "Some polarisation reaches 1 per μm at 2.61 eV, but from 2.68 to 3.49 eV none does, and only at 3.69 eV do they all. The first polarisation lies along b and the last perpendicular to the ab plane, 90° apart. In between, the strongest absorption falls back to 0.00 per μm, at 3.29 eV.", "Up to 10 eV, the mean ε₂, smoothed by 0.1 eV, has peaks of 8.7 at 4.1 eV, 6.2 at 5.0 eV and 7.5 at 7.1 eV.", "The mean index rises by 0.1362 from 656 to 486 nm, for an Abbe number of 10.5, which doesn't count, since the crystal absorbs at or near those wavelengths.", "Sunlight (AM1.5G) offers 13.4 mA/cm² above the band gap of 2.05 eV, of which a film 500 nm thick on a mirror, with no reflection at its front, absorbs 2.4 by direct transitions. With only the radiative loss of a perfect absorber with that gap, a film's efficiency would be 3.8%. With so indirect a gap a real film also absorbs with a phonon's help, as silicon does, and could be far more efficient. That is as uncertain as the absorption near the edge.", "The shift exceeds the gap that it corrects, so the strength of the absorption near the edge is uncertain. Where that absorption is strong, the index is uncertain too, even at long wavelengths. In a magnet one shift for all transitions is crude, and those within an ion's own shell, which colour many such crystals, are missing. If p, d or f levels of Te form a band edge, spin–orbit coupling mixes them, which can brighten a weak or forbidden transition, though not one that parity forbids, and can shrink the spread between polarisations. r²SCAN+rVV10 misplaces the f levels of Ce, so the transitions from or to them are unreliable.", "A weaker band lies below the main absorption, and the onset at 1 per μm may be either's.", "The remaining notes are on the crystal's structure and ground state.", "Beside the open 4f shell of trivalent Ce, the gap in r²SCAN+rVV10 usually opens at the 4f levels, and one of this size was typically a third of HSE06's in our tests."]}, "run_times": {"this_property": ["HSE06 single point with band energies (12 atoms, 3×3×3 k-mesh, bands at 6 k-points, spin-polarised): 9.7 min on 16 vCPUs (Intel Xeon).", "r²SCAN+rVV10 single point with independent-particle optics, 2 runs (12 atoms, 100 k-points, spin-polarised): 2.1 min (1 k-point for the optics, 50 empty bands) and 35 min (106 empty bands, k·p interpolation between the k-points) on 16 vCPUs (Intel Xeon).", "Together these used 12 vCPU-hours."]}}